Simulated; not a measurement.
{"material": "Hf0.5Zr0.5O2 with Si on 3.12% of the cation sites, stress-free", "wanted": "its permittivity, stiffness and piezoelectric constants", "series": ["Fluorite oxides with 1 Si on cation sites, in a cell of 32 formula units, stress-free: the host changes", "Hf0.5Zr0.5O2 with 1 X on cation sites, in a cell of 32 formula units, stress-free: the element X changes", "Hf0.5Zr0.5O2 with n Si on cation sites, in a cell of 32 formula units, stress-free: the number n changes"], "method": "Plane-wave PAW DFT in our DFT code, at 0 K, in a neutral periodic cell of 32 formula units, Zr16Hf15SiO64, with a smooth cutoff centred at 570 eV (510 in HSE06). Structures were searched with the learned potential PET-MAD, and relaxed on the forces of r²SCAN+rVV10. The cations are in one fixed quasi-random arrangement. The search for the tetragonal phase leans against forms in which Hf and Zr lose their eighth bond, so such a form can lie lower. The cell's edges are relaxed and its angles held, but for the monoclinic one. Values in r²SCAN, PBEsol, LDA and HSE06 are each relaxed again in that functional, on its own lattice. Gaps are between the last filled and the first empty level on four k-points that include Γ, after a search for lower electronic states. Optical permittivities and Born charges are by perturbation theory, on k-points that our DFT code refines. The ions' harmonic response, the stiffness and the Berry phases are by finite differences on the k-point (¼, ¼, ¼), and in HSE06 on those four points.", "definitions": "Permittivities are relative and at fixed strain, stiffnesses are at fixed field, and piezoelectric constants are the proper ones. All are those of one domain, with no part from moving walls, hopping defects or a change of phase. Axes 1, 2 and 3 are x, y and z, which lie along or near each cell's a, b and c. In the polar phase a is the long axis, and c points along the polarisation as counted from the fluorite structure. The tetragonal phase has a cell like the fluorite's, and its fourfold axis is that of its largest shift, which is usually a. d33f is along c, with the plane across it clamped. A mean is a third of the trace. The effective polar frequency is that at which one vibration with all the Born charges' strength would give the ions' part of the permittivity. The shifts are means along axis 3, for a field or a strain along it, and linearity is tested only there. Coordinations are Hoppe's effective ones.", "known_errors": ["Mean errors of r²SCAN+rVV10 against measurements at room temperature, with marks that were set beforehand: monoclinic and polar fluorites' static permittivity, 17% on 4 values (mark 25%); bulk yttria-stabilised zirconia's static permittivity, 21% on 4 values (mark 20%) and 44% on 1 change with doping, which misses; doped tetragonal and cubic films' static permittivity, 41% on 6 values (mark 25%), which misses; yttria-stabilised zirconia's optical permittivity, 9% on 1 value (mark 10%).", "For HfO2 and its alloys alone, the sizes were off by these amounts: static permittivity −31 to +145% (8 values).", "For ZrO2 and its alloys alone, the sizes were off by these amounts: static permittivity −11 to +27% (6 values); optical permittivity +9% (1 value).", "Laboratories differ by up to about half on these permittivities. Stiffnesses, piezoelectric constants, strained films and uncompensated vacancies weren't checked against measurements.", "Against denser k-meshes, in one or two doped cells, the semilocal permittivities, stiffnesses and e33 moved by 0.2% at most, and the shears' e by under 2%, but the one k-point splits tetragonal HfO2's two equal principal values by up to 6%.", "In 16 polar cells VASP, along our DFT code's patterns of shifts, differed on average by 2.9% in the ions' part of ε33, 3.7% in e33 and 0.6% in C33.", "In 3 doped hafnias, the standard deviation between two or three quasi-random arrangements was 0 to 2% in the monoclinic phase's mean static permittivity, 1 to 5% in the polar one's, 18 to 39% in the tetragonal one's and 7 to 43% in e33.", "In 5 doped zirconias, the standard deviation between two or three quasi-random arrangements was 0 to 1% in the monoclinic phase's mean static permittivity, 1 to 10% in the polar one's, 2 to 7% in the tetragonal one's and 3 to 32% in e33."], "doubts": ["Some of these results are doubtful; see the notes after them."], "phases": {"polar orthorhombic (Pca2₁)": {"mean_static_permittivity": {"r²SCAN+rVV10": 23.0, "r²SCAN": 23.9, "PBEsol": 24.3, "LDA": 22.8, "HSE06": 23.0}, "static_permittivity_11_22_33": {"r²SCAN+rVV10": [20.2, 24.4, 24.5], "r²SCAN": [20.7, 25.5, 25.4], "PBEsol": [21.4, 26.2, 25.3], "LDA": [20.1, 24.5, 23.6], "HSE06": [20.0, 24.4, 24.7]}, "mean_optical_permittivity": {"r²SCAN+rVV10": 4.87, "r²SCAN": 4.85, "PBEsol": 5.31, "LDA": 5.3, "HSE06": 4.53}, "e33_C_per_m2": {"r²SCAN+rVV10": -1.31, "r²SCAN": -1.14, "PBEsol": -1.23, "LDA": -1.45, "HSE06": -1.11}, "e31_C_per_m2": {"r²SCAN+rVV10": -1.54, "r²SCAN": -1.83, "PBEsol": -1.49, "LDA": -1.18, "HSE06": -1.92}, "e32_C_per_m2": {"r²SCAN+rVV10": -1.6, "r²SCAN": -1.6, "PBEsol": -1.53, "LDA": -1.48, "HSE06": -1.54}, "e15_C_per_m2": {"r²SCAN+rVV10": -0.18, "r²SCAN": -0.24, "PBEsol": -0.19, "LDA": -0.12, "HSE06": -0.26}, "e24_C_per_m2": {"r²SCAN+rVV10": 0.73, "r²SCAN": 0.73, "PBEsol": 0.77, "LDA": 0.77, "HSE06": 0.65}, "d33_pm_per_V": {"r²SCAN+rVV10": -1.8, "r²SCAN": -1.1, "PBEsol": -1.7, "LDA": -2.6, "HSE06": -1.0}, "d31_pm_per_V": {"r²SCAN+rVV10": -2.4, "r²SCAN": -3.8, "PBEsol": -2.4, "LDA": -1.1, "HSE06": -4.3}, "d32_pm_per_V": {"r²SCAN+rVV10": -2.5, "r²SCAN": -2.4, "PBEsol": -2.5, "LDA": -2.4, "HSE06": -2.0}, "d15_pm_per_V": {"r²SCAN+rVV10": -1.9, "r²SCAN": -2.7, "PBEsol": -2.1, "LDA": -1.3, "HSE06": -3.0}, "d24_pm_per_V": {"r²SCAN+rVV10": 8.1, "r²SCAN": 8.4, "PBEsol": 9.2, "LDA": 8.7, "HSE06": 7.2}, "d33f_pm_per_V": {"r²SCAN+rVV10": -3.48, "r²SCAN": -3.01, "PBEsol": -3.4, "LDA": -3.88, "HSE06": -2.86}, "C11_C22_C33_GPa": {"r²SCAN+rVV10": [389, 389, 375], "r²SCAN": [365, 387, 377], "PBEsol": [374, 374, 361], "LDA": [410, 393, 374], "HSE06": [360, 397, 387]}, "C23_C13_C12_GPa": {"r²SCAN+rVV10": [132, 115, 151], "r²SCAN": [131, 107, 140], "PBEsol": [129, 115, 148], "LDA": [137, 131, 167], "HSE06": [132, 104, 138]}, "C44_C55_C66_GPa": {"r²SCAN+rVV10": [91, 93, 127], "r²SCAN": [89, 87, 121], "PBEsol": [84, 87, 121], "LDA": [89, 95, 131], "HSE06": [92, 86, 121]}, "Hill_bulk_and_shear_moduli_GPa": {"r²SCAN+rVV10": [216, 111], "r²SCAN": [209, 108], "PBEsol": [210, 104], "LDA": [227, 111], "HSE06": [210, 109]}, "gap_eV": {"r²SCAN+rVV10": 4.45, "r²SCAN": 4.44, "PBEsol": 3.89, "LDA": 3.91, "HSE06": 5.61}, "lattice_constants_A": {"r²SCAN+rVV10": [5.244, 5.022, 5.061], "r²SCAN": [5.259, 5.034, 5.077], "PBEsol": [5.236, 5.017, 5.054], "LDA": [5.191, 4.98, 5.011], "HSE06": [5.249, 5.028, 5.07]}, "what_explains_them_in_r²SCAN+rVV10": {"volume_per_cation_site_A3": 33.31, "density_g_per_cm3": 8.082, "by_element": {"Si": {"coordination": 4.6, "bond_A": 1.757, "bader_charge_e": 3.27, "mean_born_charge_e": 4.1, "shift_against_O_pm_per_MV_per_cm": -0.04, "shift_against_O_pm_per_percent_of_strain": -1.21}, "Hf": {"coordination": 6.7, "bond_A": 2.129, "bader_charge_e": 2.73, "mean_born_charge_e": 5.24, "shift_against_O_pm_per_MV_per_cm": 0.76, "shift_against_O_pm_per_percent_of_strain": -0.91}, "Zr": {"coordination": 6.7, "bond_A": 2.144, "bader_charge_e": 2.69, "mean_born_charge_e": 5.32, "shift_against_O_pm_per_MV_per_cm": 0.86, "shift_against_O_pm_per_percent_of_strain": -1.02}, "O": {"coordination": 3.3, "bond_A": 2.112, "bader_charge_e": -1.36, "mean_born_charge_e": -2.62}}, "largest_shear_stress_that_the_held_shape_leaves_GPa": 1.3, "anions'_mean_polar_shift_A": 0.275, "effective_polar_frequency_per_cm": 310, "ions'_part_of_the_permittivity_33": {"linear": 19.7, "between fields of ±1 MV/cm": 19.7}, "with_the_ions_clamped": {"e33_C_per_m2": 0.59, "C33_GPa": 434}, "ions'_part_of_e33_C_per_m2": {"linear": -1.9, "between strains of ±0.5%": -1.9}}}, "tetragonal (P4₂/nmc)": {"mean_static_permittivity": {"r²SCAN+rVV10": 51.2, "r²SCAN": 34.5, "PBEsol": 52.1, "LDA": 37.4, "HSE06": 30.3}, "static_permittivity's_principal_values": {"r²SCAN+rVV10": [19.4, 64.9, 69.4], "r²SCAN": [18.7, 39.2, 45.6], "PBEsol": [21.0, 66.5, 68.9], "LDA": [22.7, 43.4, 46.2], "HSE06": [18.6, 33.4, 38.8]}, "mean_optical_permittivity": {"r²SCAN+rVV10": 4.89, "r²SCAN": 4.82, "PBEsol": 5.34, "LDA": 5.36, "HSE06": 4.51}, "Hill_bulk_and_shear_moduli_GPa": {"r²SCAN+rVV10": [146, 39]}, "gap_eV": {"r²SCAN+rVV10": 4.75, "r²SCAN": 4.63, "PBEsol": 4.16, "LDA": 4.08, "HSE06": 5.8}, "lattice_constants_A": {"r²SCAN+rVV10": [5.185, 5.058, 5.056], "r²SCAN": [5.232, 5.085, 5.071], "PBEsol": [5.165, 5.052, 5.05], "LDA": [5.084, 5.017, 5.013], "HSE06": [5.219, 5.082, 5.064]}, "share_of_Hf_and_Zr_with_eight_bonds_of_those_that_vacancies_allow": {"r²SCAN+rVV10": 1.0, "r²SCAN": 0.52, "PBEsol": 1.0, "LDA": 1.0, "HSE06": 0.52}, "what_explains_them_in_r²SCAN+rVV10": {"volume_per_cation_site_A3": 33.15, "density_g_per_cm3": 8.123, "by_element": {"Si": {"coordination": 4.0, "bond_A": 1.676, "bader_charge_e": 3.3, "mean_born_charge_e": 3.78, "shift_against_O_pm_per_MV_per_cm": 0.3}, "Hf": {"coordination": 6.5, "bond_A": 2.131, "bader_charge_e": 2.74, "mean_born_charge_e": 5.3, "shift_against_O_pm_per_MV_per_cm": 2.7}, "Zr": {"coordination": 6.6, "bond_A": 2.149, "bader_charge_e": 2.7, "mean_born_charge_e": 5.4, "shift_against_O_pm_per_MV_per_cm": 2.3}, "O": {"coordination": 3.2, "bond_A": 2.111, "bader_charge_e": -1.37, "mean_born_charge_e": -2.65}}, "anions'_mean_tetragonal_shift_along_a_b_c_A": [0.27, 0.06, 0.05], "effective_polar_frequency_per_cm": 194, "ions'_part_of_the_permittivity_33": {"linear": 60.6, "between fields of ±1 MV/cm": 60.4}}}, "monoclinic (P2₁/c)": {"mean_static_permittivity": {"r²SCAN+rVV10": 18.2, "r²SCAN": 18.5, "PBEsol": 19.2, "LDA": 18.9, "HSE06": 17.8}, "static_permittivity's_principal_values": {"r²SCAN+rVV10": [15.2, 18.7, 20.7], "r²SCAN": [15.5, 18.9, 21.1], "PBEsol": [16.1, 19.6, 21.9], "LDA": [15.8, 19.1, 21.7], "HSE06": [15.2, 18.2, 20.2]}, "mean_optical_permittivity": {"r²SCAN+rVV10": 4.69, "r²SCAN": 4.66, "PBEsol": 5.09, "LDA": 5.11, "HSE06": 4.36}, "Hill_bulk_and_shear_moduli_GPa": {"r²SCAN+rVV10": [194, 90]}, "gap_eV": {"r²SCAN+rVV10": 4.25, "r²SCAN": 4.31, "PBEsol": 3.69, "LDA": 3.64, "HSE06": 5.47}, "lattice_constants_A": {"r²SCAN+rVV10": [5.313, 5.105, 5.169], "r²SCAN": [5.339, 5.125, 5.17], "PBEsol": [5.303, 5.101, 5.165], "LDA": [5.242, 5.055, 5.132], "HSE06": [5.332, 5.126, 5.157]}, "what_explains_them_in_r²SCAN+rVV10": {"angles_deg": [90.0, 90.0, 99.2], "volume_per_cation_site_A3": 34.6, "density_g_per_cm3": 7.782, "by_element": {"Si": {"coordination": 4.9, "bond_A": 1.786, "bader_charge_e": 3.28, "mean_born_charge_e": 4.32, "shift_against_O_pm_per_MV_per_cm": 0.45}, "Hf": {"coordination": 6.7, "bond_A": 2.124, "bader_charge_e": 2.72, "mean_born_charge_e": 5.15, "shift_against_O_pm_per_MV_per_cm": 0.51}, "Zr": {"coordination": 6.6, "bond_A": 2.131, "bader_charge_e": 2.68, "mean_born_charge_e": 5.25, "shift_against_O_pm_per_MV_per_cm": 0.54}, "O": {"coordination": 3.3, "bond_A": 2.11, "bader_charge_e": -1.36, "mean_born_charge_e": -2.59}}, "largest_shear_stress_that_the_held_shape_leaves_GPa": 1.0, "effective_polar_frequency_per_cm": 352, "ions'_part_of_the_permittivity_33": {"linear": 14.0, "between fields of ±1 MV/cm": 14.0}}}}, "changes": {"from": "Hf0.5Zr0.5O2, stress-free", "the polar phase's mean static permittivity": {"r²SCAN+rVV10": 0.1, "r²SCAN": 0.3, "PBEsol": 0.1, "LDA": 0.1, "HSE06": 0.3, "methods_agree_on_the_sign": "too close to tell"}, "the polar phase's e33, in C/m²": {"r²SCAN+rVV10": 0.21, "r²SCAN": 0.23, "PBEsol": 0.21, "LDA": 0.16, "HSE06": 0.24, "methods_agree_on_the_sign": "yes"}, "the polar phase's d33 with its plane clamped, in pm/V": {"r²SCAN+rVV10": 0.4, "r²SCAN": 0.47, "PBEsol": 0.42, "LDA": 0.28, "HSE06": 0.46, "methods_agree_on_the_sign": "yes"}, "the tetragonal phase's mean static permittivity": {"r²SCAN+rVV10": -9.0, "r²SCAN": -42.8, "PBEsol": -11.3, "LDA": -8.8, "HSE06": -32.6, "methods_agree_on_the_sign": "yes"}, "the monoclinic phase's mean static permittivity": {"r²SCAN+rVV10": -0.3, "r²SCAN": -0.3, "PBEsol": -0.2, "LDA": 0.4, "HSE06": -0.3, "methods_agree_on_the_sign": "no"}}, "r²SCAN+rVV10_structure_of_the_polar_phase": {"cell_A": [[10.487, 0.0, 0.0], [0.0, 10.044, 0.0], [0.0, 0.0, 10.121]], "fractional_positions": {"Si": "0.9738 0.0229 0.9564", "Hf": "0.9831 0.9888 0.5064; 0.0182 0.7606 0.2526; 0.9860 0.4951 0.4961; 0.0191 0.2688 0.7438; 0.7332 0.7569 0.5029; 0.7348 0.2572 0.4980; 0.5148 0.7578 0.7514; 0.5172 0.7559 0.2523; 0.4845 0.4887 0.0035; 0.4835 0.4905 0.4996; 0.5160 0.2612 0.7494; 0.2672 0.9854 0.2538; 0.2333 0.7601 0.0078; 0.2314 0.7586 0.5065; 0.2342 0.2509 0.9951", "Zr": "0.0138 0.7652 0.7622; 0.9843 0.4883 0.0025; 0.0146 0.2505 0.2496; 0.7603 0.9912 0.7503; 0.7732 0.9815 0.2481; 0.7377 0.7579 0.0048; 0.7659 0.4926 0.7494; 0.7657 0.4894 0.2504; 0.7370 0.2553 0.9987; 0.4846 0.9883 0.0027; 0.4847 0.9891 0.5008; 0.5175 0.2551 0.2502; 0.2661 0.9944 0.7537; 0.2666 0.4961 0.7524; 0.2635 0.4888 0.2495; 0.2340 0.2568 0.4989", "O": "0.8731 0.8772 0.8894; 0.8798 0.8536 0.6334; 0.8701 0.8528 0.3846; 0.8728 0.8321 0.1387; 0.9325 0.5946 0.8245; 0.8173 0.5882 0.5663; 0.9351 0.5863 0.3167; 0.8131 0.5791 0.0648; 0.8695 0.3539 0.8708; 0.8850 0.3573 0.6209; 0.8677 0.3512 0.3733; 0.8838 0.3457 0.1229; 0.9386 0.0945 0.8106; 0.8151 0.0881 0.5682; 0.9372 0.0819 0.3195; 0.8359 0.0735 0.0467; 0.6154 0.8927 0.8752; 0.6313 0.8932 0.6260; 0.6197 0.8912 0.3757; 0.6325 0.8941 0.1256; 0.6879 0.6654 0.8152; 0.5659 0.6587 0.5716; 0.6842 0.6573 0.3233; 0.5684 0.6572 0.0729; 0.6178 0.3946 0.8764; 0.6338 0.3936 0.6245; 0.6165 0.3912 0.3762; 0.6335 0.3912 0.1247; 0.6854 0.1633 0.8150; 0.5659 0.1605 0.5680; 0.6897 0.1578 0.3146; 0.5746 0.1555 0.0684; 0.3628 0.8563 0.8784; 0.3817 0.8541 0.6286; 0.3676 0.8493 0.3779; 0.3874 0.8521 0.1274; 0.4356 0.5899 0.8234; 0.3188 0.5907 0.5723; 0.4346 0.5860 0.3189; 0.3165 0.5886 0.0705; 0.3675 0.3549 0.8757; 0.3839 0.3560 0.6257; 0.3662 0.3543 0.3750; 0.3849 0.3513 0.1235; 0.4358 0.0911 0.8192; 0.3152 0.0864 0.5672; 0.4371 0.0848 0.3184; 0.3170 0.0870 0.0706; 0.1009 0.9161 0.8973; 0.1301 0.8966 0.6358; 0.1187 0.8949 0.3858; 0.1452 0.8770 0.1429; 0.1840 0.6715 0.8230; 0.0655 0.6614 0.5760; 0.1825 0.6534 0.3312; 0.0691 0.6523 0.0757; 0.1182 0.3995 0.8723; 0.1344 0.3981 0.6219; 0.1143 0.3897 0.3723; 0.1339 0.3781 0.1216; 0.1881 0.1696 0.8079; 0.0644 0.1621 0.5656; 0.1851 0.1574 0.3136; 0.0623 0.1374 0.0414"}}, "notes_on_the_results": {"doubts": ["In r²SCAN and HSE06 the tetragonal cell has distorted with the cell's own period, and only 52% of the Hf and Zr that could have eight bonds keep them. That can halve its permittivity. The other methods are in a less distorted form.", "The methods disagree widely on the tetragonal phase's mean static permittivity: from 30.3 to 52.1."]}, "run_times": ["one phase's search with PET-MAD, and its r²SCAN+rVV10 relaxations in our DFT code, 3 runs (96 atoms): 348 to 605 s each on 4 vCPUs (AMD EPYC).", "one phase's search with PET-MAD, and its r²SCAN+rVV10 relaxations in our DFT code, 3 runs (96 atoms): 336 to 406 s each on 8 vCPUs (AMD EPYC).", "r²SCAN+rVV10 relaxations and responses to fields and strains, for 3 phases, in our DFT code (96 atoms): 4,316 s on 8 vCPUs (AMD EPYC).", "the phases relaxed again in r²SCAN, in our DFT code, with steps from PET-MAD (96 atoms): 284 s on 4 vCPUs (AMD EPYC).", "r²SCAN relaxations and responses to fields and strains, for 3 phases, in our DFT code (96 atoms): 2,342 s on 8 vCPUs (AMD EPYC).", "the phases relaxed again in PBEsol, in our DFT code, with steps from PET-MAD (96 atoms): 175 s on 4 vCPUs (AMD EPYC).", "PBEsol relaxations and responses to fields and strains, for 3 phases, in our DFT code (96 atoms): 2,132 s on 8 vCPUs (AMD EPYC).", "the phases relaxed again in LDA, in our DFT code, with steps from PET-MAD (96 atoms): 231 s on 4 vCPUs (AMD EPYC).", "LDA relaxations and responses to fields and strains, for 3 phases, in our DFT code (96 atoms): 1,750 s on 8 vCPUs (AMD EPYC).", "HSE06 relaxations and responses to fields and strains, for 3 phases, in our DFT code (96 atoms): 474 s on one H100."]}